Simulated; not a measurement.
{"formula": "Rb4Ag3Cl10", "space_group": "I4/mmm", "property": "plasma frequency and Fermi velocity", "method": {"name": "r²SCAN+rVV10", "program": "The DFT code and BoltzTraP2 26.3.1", "known_error": "In our tests on 28 metals, its plasma frequencies missed the measured ones by 13% in the median and were mostly too high, most of all in the magnets Fe and FeSn, at 1.7 and 2.6 times the measured."}, "notes": ["BoltzTraP2 interpolated the bands from 132 irreducible k-points. The sums over the Fermi surface are at 300 K, without spin–orbit coupling. The plasma frequency is Drude's, unscreened. All electrons are taken to have one mean free path λ, which isn't calculated. Correlations that make electrons heavier are left out."], "caution": "The crystal's structure or ground state is in some doubt; see the notes after the results.", "structure": {"cell": {"a": 5.044, "c": 36.155}, "sites": [["Rb", "4e", 0, 0, 0.3002], ["Rb", "4e", 0, 0, 0.4318], ["Ag", "2a", 0, 0, 0], ["Ag", "4e", 0, 0, 0.1399], ["Cl", "4c", 0, 0.5, 0], ["Cl", "4e", 0, 0, 0.0694], ["Cl", "4e", 0, 0, 0.2109], ["Cl", "8g", 0, 0.5, 0.1371]], "relaxed_in": "r²SCAN+rVV10", "starting_structure": "a calculated one from the Alexandria database"}, "values": {"plasma_frequency_eV": 2.45, "rms_fermi_velocity_1e5_m_per_s": 4.92, "resistivity_times_mean_free_path_1e-16_ohm_m2": 45.5, "lowest_plasma_frequency_eV": 0.27, "highest_plasma_frequency_eV": 3.0, "resistivity_times_mean_free_path_along_best_axis_1e-16_ohm_m2": 30.6, "resistivity_times_mean_free_path_along_worst_axis_1e-16_ohm_m2": null}, "ground_state": {"method": "r²SCAN+rVV10", "program": "dft", "energy_above_hull_meV_per_atom": 4, "magnetic_order": "none"}, "notes_on_the_results": {"notes": ["The plasma frequency is 3.00 eV in the ab plane and 0.27 along c, with a root mean square of 2.45. On their own k-mesh, these sums have 0.26 states per eV and atom at the Fermi level.", "The resistivity times λ is 30.6 × 10⁻¹⁶ Ω m² in the ab plane and 1800 along c, with a harmonic mean of 45.5. A product of over 999 isn't given as a value, since it is only rough, and the k-mesh's noise can make it far too low.", "The remaining notes are on the crystal's structure and ground state.", "By the formula's charges, there are holes on its Ag or its anions, which r²SCAN+rVV10 may spread too far. So the real crystal may have moments or a gap, as most other salts with such holes do in our calculations."]}, "run_times": {"this_property": ["r²SCAN+rVV10 single point with band energies, 5 runs (17 atoms, 128 k-points): from 14 s (bands at 30 k-points) to 49 s (bands at 320 k-points) on 16 vCPUs, summing to 2.4 min.", "BoltzTraP2, band interpolation and Boltzmann transport, 3 runs (17 atoms, 5 bands): from 3 s (30 irreducible k-points) to 3 s (132 irreducible k-points) on 4 vCPUs (Intel Xeon), summing to 9 s.", "Together these used 39 vCPU-minutes."]}}